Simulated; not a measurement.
{"fragment": "Ru(CH2CHCHCH2)(PhEt)", "formula": "RuC12H16", "covered_by": "PhEt*, 2 in the cell, or 1.3 a nm²", "abbreviations": {"PhEt": "ethylbenzene, C8H10"}, "face": "Ru(0001)", "about": "Part of a network of reactions for the thermal atomic layer deposition of Ru on itself. The slab was cut from the crystal at rev-vdW-DF2's lattice (a = 2.711, c = 4.276 Å), and is 6.4 Å thick, with its lowest 50% of atoms held. In rev-vdW-DF2's tests of this slab with Cl, CO and an adatom, a finer k-mesh than the energies' moved an energy of adsorption by up to 0.01 eV (0.5%), a wider cell (where the site was the same) by 0.01 eV (0.6%), and more held layers by 0.07 eV (3.3%), where the percentages are of those energies' mean size.", "method": "Plane-wave PAW DFT in our DFT code. rev-vdW-DF2 made the structures and vibrations, from starts that learned potentials proposed, and r²SCAN+rVV10, optB88-vdW and RPBE are single points on those structures. optB88-vdW is close kin to rev-vdW-DF2, so their agreement shows little. RPBE has no dispersion, so it binds large fragments too weakly, to the slab and to each other. A star marks what is adsorbed. Energies are electronic, with no zero-point energy unless they say so. PET-MAD ran with D3 dispersion. The slab is Ru100, with its lowest 50 atoms held, in a cell of 1.59 nm² by 25 Å, with a dipole correction. Its k-mesh is 2×2 shifted for structures and 3×3 shifted for energies, which are extrapolated from a Gaussian smearing of 0.2 eV. Each energy had a search for lower electronic states. rev-vdW-DF2's also tested for a magnet, and the other methods have spin only where it found one. In a bond or a structure the slab's atoms are marked (s) and the layer's (l), and z is from the slab's highest atom under the layer alone. Atoms count as bonded within 1.22 times the sum of their covalent radii plus 0.1 Å, and hollows of different stacking aren't told apart. Wavenumbers are with the slab held still, so by the reduced mass the stretch of a bond to one of its atoms is too low, by up to about half where that atom is much the lighter. The layer is held still too, so the stretch of a heavy atom's bond to one of its light atoms can be several times too low. The layer's copies are spectators, and whatever the equation names is added to them. Every structure has that same count, which stay whole on the slab but are arranged anew, and its energy is taken against the layer alone, as its own search arranged it, which needn't be the lowest way. What is added can squeeze the spectators into the rest of a small cell, which can cost more than on a wide face at this coverage. Only a metal atom that is added, bare or in a complex, may bond to spectators, and not if one of its ligands is their like. Any other bond to one counts as another species, and so as another step. Whether such a layer would form, or last at a process's temperature, isn't tested here.", "the_layer_alone_in_rev-vdW-DF2": {"copies_by_their_bonds": {"C to 1 Ru (×5)": 2}}, "known_errors": ["Against 9 binding energies of H, O and small molecules on Ru, Rh and Ir, derived from measurements, the mean absolute error was 0.33 eV (29% of the mean size) in rev-vdW-DF2, 0.49 (43%) in r²SCAN+rVV10, 0.33 (29%) in optB88-vdW and 0.29 (25%) in RPBE. In rev-vdW-DF2, all of them were too strong. RPBE's error is mostly that of NH₃ and two alkanes, which it binds too weakly or not at all. In rev-vdW-DF2, 7 differences between them of over 0.2 eV (0.61 on average) were 25% off, and 100% had the right sign. So rev-vdW-DF2 missed our pass mark (0.2 eV and 25%, with differences under 50% off and 85% right in sign). Trends between faces are barely tested. No measured case had a halogen, a precursor or a large ligand, or was on Mo or a compound.", "In all 26 whole reactions that were checked against tabulated enthalpies (of metal halides, carbonyls and RuO₄), all four methods put the way from the gaseous precursor to the film too far uphill, by a mean 1.6 to 1.9 eV a molecule (47% to 57% of the mean size). Their spread doesn't show this error, and how it's shared among the steps is unknown.", "That check is of clean faces. Among spectators only two values were checked, water's binding among O on Ru and CO's barrier to burning among O on Rh (with 0.44 of a layer, against the measured 0.5), and the mean absolute error was 0.18 eV (20% of the mean size) in rev-vdW-DF2, 0.33 (37%) in r²SCAN+rVV10, 0.18 (21%) in optB88-vdW and 0.27 (30%) in RPBE. These are too few for a pass.", "A lower arrangement may exist. A fragment that is no step's reactant has seldom had such a start.", "Of 161 random states and tops on covered faces, a search twice as long from another seed found one lower by over 0.1 eV for 29 (18%), by 1.12 eV at most, and only a higher one for 25. It found one for 1 of the 2 that had none.", "In 14 random cases with no spin in the narrower cells, VASP's r²SCAN+rVV10 gave the saddles' heights over their two ends within 0.008 eV of this program's on average (1.0% of their mean size), and 0.04 eV at worst."], "search": "The learned potential PET-MAD relaxed 56 starts, and then 32 changes to the lowest. The starts brought the free molecule down onto the layer or into a hole in it, or took its poses from the clean face, so a lower form may lie behind a barrier. One more had DFT's state on the clean face, held while the spectators settled. Another learned potential relaxed the lowest again. DFT relaxed 6 of the proposed structures.", "reaction": "Ru(CH2CHCHCH2)(PhEt)(g) → Ru(CH2CHCHCH2)(PhEt)*", "its_energy_eV": {"covered": {"rev-vdW-DF2": -2.64, "r²SCAN+rVV10": -3.06, "optB88-vdW": -2.64, "RPBE": 0.71, "range": "3.77 eV, 167% of their mean size (0.42 eV without RPBE)", "signs": "differ, but only by RPBE's"}, "clean": {"rev-vdW-DF2": -3.52, "r²SCAN+rVV10": -4.01, "optB88-vdW": -3.41, "RPBE": -0.74}}, "rise_from_the_clean_face_eV": {"rev-vdW-DF2": 0.88, "r²SCAN+rVV10": 0.95, "optB88-vdW": 0.77, "RPBE": 1.45, "range": "0.68 eV, 67% of their mean size (0.18 eV without RPBE)", "signs": "agree"}, "entrance": "PET-MAD pressed the molecule through the layer onto the slab and lifted it off in several ways, and DFT relaxed only the highest point of the lowest one or two, with the height of its centre held and springs that keep its bonds from stretching far, which can raise it. A point whose layer then moved by over 0.8 Å is passed over, so the easiest way in may be lower. It lay 6.3 Å from the slab, and at -0.12 eV against the free molecule in rev-vdW-DF2. So no clear barrier over the gas was seen, but the potential may hide one further in. The layer moved by up to 0.7 Å in that relaxation, so a point further in may lie higher.", "in_rev-vdW-DF2": {"bonded": "Ru to 3 Ru; C to 1 Ru (×6)", "bonded_on_the_clean_face": "Ru to 3 Ru; C to 1 Ru (×6)", "bonds_to_the_slab_Å": {"Ru1–Ru(s)": [2.55, 2.57, 2.84], "C19–Ru(s)": [2.39], "C20–Ru(s)": [2.21], "C22–Ru(s)": [2.2], "C24–Ru(s)": [2.19], "C26–Ru(s)": [2.3], "C28–Ru(s)": [2.2]}, "own_bonds_Å": {"Ru1–C2": 2.21, "Ru1–C5": 2.17, "C2–C5": 1.43, "Ru1–C7": 2.18, "C5–C7": 1.43, "Ru1–C9": 2.19, "C7–C9": 1.43, "C12–C16": 1.54, "C16–C19": 1.51, "C19–C20": 1.43, "Ru1–C22": 2.52, "C20–C22": 1.48, "Ru1–H23": 1.89, "C22–H23": 1.16, "C22–C24": 1.48, "C24–C26": 1.43, "C19–C28": 1.46, "C26–C28": 1.46}, "bader_charge_e": -0.61, "bader_charges_e": {"Ru1": 0.35, "C2": -0.13, "C5": -0.1, "C7": -0.1, "C9": -0.13, "C12": 0.03, "C16": 0.04, "C19": -0.08, "C20": -0.12, "C22": -0.14, "C24": -0.11, "C26": -0.11, "C28": -0.11}, "work_function_eV": {"the_layer_alone": 3.92, "with_it": 3.51}, "wavenumbers_cm-1": "44 56 80 83 95 109 132 133 138 143 155 190 208 306 312 338 341 357 368 414 432 457 464 477 508 555 617 619 707 712 721 747 766 779 799 825 837 848 863 893 900 912 919 930 942 983 1024 1028 1038 1040 1105 1141 1158 1191 1193 1216 1223 1263 1294 1340 1350 1353 1356 1379 1390 1418 1429 1437 1441 1444 1453 2324 2695 2932 2991 2999 3007 3014 3015 3018 3023 3026 3045 3048 3067 3096 3099", "to_the_nearest_spectators_Å": ["H3–H(l) 1.84", "H4–H(l) 2.19"], "structure_Å": "Ru1 0.00 0.00 2.11; C2 -1.23 -1.62 2.98; H3 -0.62 -2.52 3.09; H4 -2.22 -1.82 2.58; C5 -1.07 -0.56 3.92; H6 -1.90 0.05 4.26; C7 0.27 -0.21 4.27; H8 0.44 0.68 4.88; C9 1.35 -0.86 3.60; H10 1.35 -1.95 3.46; H11 2.35 -0.44 3.75; C12 2.55 5.83 4.22; H13 2.32 4.94 4.83; H14 1.73 6.56 4.35; H15 3.47 6.29 4.62; C16 2.74 5.45 2.75; H17 3.62 4.79 2.65; H18 2.96 6.38 2.18; C19 1.54 4.74 2.17; C20 1.55 3.31 2.12; H21 2.44 2.81 2.50; C22 0.31 2.50 2.01; H23 0.32 1.70 2.85; C24 -0.94 3.29 2.08; H25 -1.83 2.77 2.45; C26 -0.93 4.72 2.07; H27 -1.84 5.23 2.40; C28 0.30 5.50 2.08; H29 0.27 6.44 2.64; Ru(s) -1.05 -0.91 -0.05; Ru(s) 1.65 -0.90 -0.03; Ru(s) 0.32 1.49 0.07; Ru(s) 1.75 3.81 -0.02; Ru(s) -1.09 3.82 -0.04; Ru(s) 0.34 6.13 -0.03; H(l) 0.40 -3.74 2.17; H(l) -4.30 -1.11 2.61"}, "doubts": ["Some of these results are doubtful; see the notes after them."], "notes_on_the_results": {"doubts": ["Ru(CH2CHCHCH2)(PhEt)* has a ring that lies on the surface, and holds its Ru by only one carbon, so it's well on the way to splitting.", "Ru(CH2CHCHCH2)(PhEt)* on the clean face is 0.16 eV higher in rev-vdW-DF2 in the lowest pose found with no bond past the usual limit."]}, "run_times": ["a search for a fragment's layers with the learned potential PET-MAD (208 atoms): 3,954 s on 16 vCPUs (AMD EPYC).", "anneals by molecular dynamics, and relaxations with a learned potential, and not DFT (136 atoms): 114 s on one shared H100.", "relaxations with a learned potential, and not DFT, 2 runs (136 to 165 atoms): 2 s each on one shared H100.", "rev-vdW-DF2 relaxation of a slab in our DFT code, 10 runs (136 to 165 atoms): 252 to 2,303 s each on 16 vCPUs (AMD EPYC, Intel Xeon).", "rev-vdW-DF2 single point on a slab in our DFT code, with a search for lower electronic states, 4 runs (136 to 165 atoms): 80 to 2,982 s each on 16 vCPUs (AMD EPYC, Intel Xeon).", "a search for a fragment's poses with the learned potential PET-MAD (129 atoms): 1,349 s on 16 vCPUs (AMD EPYC).", "a search for a fragment's poses among spectators with the learned potential PET-MAD (165 atoms): 1,856 s on 16 vCPUs (AMD EPYC).", "a search for spectators' places around a held fragment with the learned potential PET-MAD (165 atoms): 171 s on 16 vCPUs (Intel Xeon).", "r²SCAN+rVV10 single point on a slab in our DFT code, with a search for lower electronic states, 4 runs (136 to 165 atoms): 437 to 1,435 s each on 16 vCPUs (AMD EPYC, Intel Xeon).", "optB88-vdW single point on a slab in our DFT code, with a search for lower electronic states, 4 runs (136 to 165 atoms): 120 to 549 s each on 16 vCPUs (AMD EPYC, Intel Xeon).", "RPBE single point on a slab in our DFT code, with a search for lower electronic states, 4 runs (136 to 165 atoms): 102 to 292 s each on 16 vCPUs (AMD EPYC, Intel Xeon).", "rev-vdW-DF2 force constants of an adsorbate by finite differences in our DFT code, 5 runs (165 atoms): 976 to 2,150 s each on 16 vCPUs (AMD EPYC, Intel Xeon).", "rev-vdW-DF2 relaxation with a molecule's height held in our DFT code, with the learned potential PET-MAD choosing the steps, 2 runs (165 atoms): 877 to 1,837 s each on 16 vCPUs (Intel Xeon).", "a run of our DFT code that needed more memory, 2 runs (136 to 165 atoms): 197 to 737 s each on 16 vCPUs (AMD EPYC, Intel Xeon).", "rev-vdW-DF2 single point on a slab in our DFT code, with a search for lower electronic states, 2 runs (136 to 165 atoms): 659 to 1,180 s each on 32 vCPUs (Intel Xeon)."]}